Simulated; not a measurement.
{"formula": "HgMnGa4S8", "space_group": "P-4", "property": "orbital make-up of the electronic states", "method": {"name": "r²SCAN, with Löwdin's projections of the states", "program": "our DFT code", "known_error": "In our tests on 61 crystals, our DFT code and VASP agreed within 0.05 eV on a centre and 1 point on a share nine times in ten, but another choice of orbitals often changes a share by 10 to 60% of itself, and typically moves a centre by 0.1 eV, or by 0.3 for an early metal's d and 0.7 for a metal's p."}, "notes": ["Our DFT code projects the states on free atoms' orbitals, made orthogonal by Löwdin's method, and our own script averages over energy, so counts and shares are approximate.", "A shell's centre is the mean energy of the middle 80% of its filled states, over all its element's atoms, and its marks are the means around their 10% and 90% points. Its count includes its share of the bonds, so a formally empty shell has one too.", "Energies are from the valence-band top, and states are counted down to −12 eV, or −17 for Hg 5d, Ga 4s, Ga 4p and S 3p. A shell may have gaps between its marks, so its centre is a mean and needn't be a level. Weight in a distant band can pull a mark far out, and the centre too.", "The shares of the highest filled and the lowest empty state are means over any states that are degenerate with them. Those within 0.3 eV can differ, since a flatter band nearby can outweigh that state.", "These states are calculated without spin–orbit coupling, which would split Hg 5d.", "The remaining notes are on the crystal's structure and ground state.", "r²SCAN can choose the wrong magnetic order, or give one to a crystal that really has none."], "caution": "Some of these results are doubtful; see the notes after them.", "values": {"filled_shells": {"Hg 5d": {"electrons_per_atom": 9.9, "centre_eV": -6.2, "lower_mark_eV": -6.7, "upper_mark_eV": -4.3}, "Mn 3d": {"electrons_per_atom": 5.3, "centre_eV": -2.26, "lower_mark_eV": -3.6, "upper_mark_eV": -0.5}, "Ga 4s": {"electrons_per_atom": 1.0, "centre_eV": -7.59, "lower_mark_eV": -13.3, "upper_mark_eV": -4.2}, "Ga 4p": {"electrons_per_atom": 1.7, "centre_eV": null, "lower_mark_eV": null, "upper_mark_eV": -1.8}, "S 3p": {"electrons_per_atom": 4.7, "centre_eV": -2.4, "lower_mark_eV": -5.6, "upper_mark_eV": -0.6}}, "shares_within_0.3_eV_of_the_valence_band_top_percent": {"S 3p": 74, "Mn 3d": 20, "Ga 4p": 2, "Hg 5d": 1, "the rest": 3}, "shares_within_0.3_eV_of_the_conduction_band_bottom_percent": {"S 3p": 22, "Ga 4s": 16, "Mn 3d": 14, "Ga 4p": 1, "the rest": 47}, "shares_of_the_highest_filled_state_percent": {"S 3p": 73, "Mn 3d": 22, "Ga 4p": 2, "the rest": 3}, "shares_of_the_lowest_empty_state_percent": {"S 3p": 20, "Ga 4s": 18, "Mn 3d": 9, "the rest": 53}}, "structure": {"cell": {"a": 5.526, "c": 10.262}, "sites": [["Hg", "1a", 0, 0, 0], ["Mn", "1d", 0.5, 0.5, 0.5], ["Ga", "1b", 0, 0, 0.5], ["Ga", "1c", 0.5, 0.5, 0], ["Ga", "2g", 0, 0.5, 0.2524], ["S", "4h", 0.2357, 0.2414, 0.3709], ["S", "4h", 0.2699, 0.271, 0.8617]], "relaxed_in": "r²SCAN", "starting_structure": "a calculated one, made by putting other elements into a structure from the Materials Project or the Crystallography Open Database and relaxing it with the learned potential PET-OMat"}, "ground_state": {"method": "r²SCAN", "program": "our DFT code", "energy_above_hull_meV_per_atom": 1, "magnetic_order": "antiferromagnetic"}, "notes_on_the_results": {"notes": ["Part of Ga 4p lies far down, among the s bands, which pull its lower mark down to −12.7 eV, and can pull its centre too, which comes out at −6.06 eV, so neither is given as a value.", "The rest of the states lies in shells that aren't named, such as most elements' outer s, or in no orbital, as between the atoms. At the conduction-band bottom it is so large that the named shells are a poor description. Most metals' empty p shells aren't projected on, so their neighbours' counts and shares take in part of that weight.", "The remaining notes are on the crystal's structure and ground state.", "Without a U, the gap in r²SCAN of a compound with moments on an open d shell can be several times too narrow."]}, "run_times": {"this_property": ["Our DFT code, r²SCAN single point with density of states (28 atoms, 45 k-points, 360-point k-mesh for the density of states, spin-polarised): 8.2 min on 16 vCPUs (Intel Xeon)."]}}